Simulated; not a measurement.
{"fragment": "CH3", "formula": "CH3", "covered_by": "PF3*, 5 in the cell, or 4.3 a nm²", "face": "CoSi(100)", "about": "Part of a network of reactions for the thermal atomic layer deposition of CoSi on itself. The slab was cut from the crystal at rev-vdW-DF2's lattice (a = 4.419 Å), and is 7.5 Å thick, with its lowest 50% of atoms held and Co and Si outermost. In rev-vdW-DF2 it had the lowest surface energy, by only 1 to 3%, of 29 endings of 6 low-index faces that aren't polar, each in its smallest cell, at chemical potentials midway between those of the film's equilibria with its two neighbouring solids. In rev-vdW-DF2's tests of this slab with Cl, CO and an adatom, a finer k-mesh than the energies' moved an energy of adsorption by up to 0.008 eV (0.5%), a wider cell (where the site was the same) by 0.005 eV (0.3%), and more held layers by 0.01 eV (0.7%), where the percentages are of those energies' mean size. The clean slab has no moment in rev-vdW-DF2, but r²SCAN+rVV10 has a magnetic state that is 20 meV an atom lower, which isn't used.", "method": "Plane-wave PAW DFT in our DFT code. rev-vdW-DF2 made the structures and vibrations, from starts that learned potentials proposed, and r²SCAN+rVV10, optB88-vdW and RPBE are single points on those structures. optB88-vdW is close kin to rev-vdW-DF2, so their agreement shows little. RPBE has no dispersion, so it binds large fragments too weakly, to the slab and to each other. A star marks what is adsorbed. Energies are electronic, with no zero-point energy unless they say so. PET-MAD ran with D3 dispersion. The slab is Co48Si48, with its lowest 48 atoms held, in a cell of 1.17 nm² by 25 Å, with a dipole correction. Its k-mesh is 2×2 shifted for structures and 3×3 for energies, which are extrapolated from a Gaussian smearing of 0.2 eV. Each energy had a search for lower electronic states. rev-vdW-DF2's also tested for a magnet, and the other methods have spin only where it found one. In a bond or a structure the slab's atoms are marked (s) and the layer's (l), and z is from the slab's highest atom under the layer alone. Atoms count as bonded within 1.22 times the sum of their covalent radii plus 0.1 Å, and hollows of different stacking aren't told apart. Wavenumbers are with the slab held still, so by the reduced mass the stretch of a bond to one of its atoms is too low, by up to about half where that atom is much the lighter. The layer is held still too, so the stretch of a heavy atom's bond to one of its light atoms can be several times too low. The layer's copies are spectators, and whatever the equation names is added to them. Every structure has that same count, which stay whole on the slab but are arranged anew, and its energy is taken against the layer alone, as its own search arranged it, which needn't be the lowest way. What is added can squeeze the spectators into the rest of a small cell, which can cost more than on a wide face at this coverage. Only a metal atom that is added, bare or in a complex, may bond to spectators, and not if one of its ligands is their like. Any other bond to one counts as another species, and so as another step. Whether such a layer would form, or last at a process's temperature, isn't tested here.", "the_layer_alone_in_rev-vdW-DF2": {"copies_by_their_bonds": {"P to 1 Co": 5}}, "known_errors": ["Against 9 binding energies of H, O and small molecules on Ru, Rh and Ir, derived from measurements, the mean absolute error was 0.33 eV (29% of the mean size) in rev-vdW-DF2, 0.49 (43%) in r²SCAN+rVV10, 0.33 (29%) in optB88-vdW and 0.29 (25%) in RPBE. In rev-vdW-DF2, all of them were too strong. RPBE's error is mostly that of NH₃ and two alkanes, which it binds too weakly or not at all. In rev-vdW-DF2, 7 differences between them of over 0.2 eV (0.61 on average) were 25% off, and 100% had the right sign. So rev-vdW-DF2 missed our pass mark (0.2 eV and 25%, with differences under 50% off and 85% right in sign). Trends between faces are barely tested. No measured case had a halogen, a precursor or a large ligand, or was on Mo or a compound.", "That check is of clean faces. Among spectators only two values were checked, water's binding among O on Ru and CO's barrier to burning among O on Rh (with 0.44 of a layer, against the measured 0.5), and the mean absolute error was 0.18 eV (20% of the mean size) in rev-vdW-DF2, 0.33 (37%) in r²SCAN+rVV10, 0.18 (21%) in optB88-vdW and 0.27 (30%) in RPBE. These are too few for a pass.", "A lower arrangement may exist. A fragment that is no step's reactant has seldom had such a start.", "Of 161 random states and tops on covered faces, a search twice as long from another seed found one lower by over 0.1 eV for 29 (18%), by 1.12 eV at most, and only a higher one for 25. It found one for 1 of the 2 that had none.", "In 14 random cases with no spin in the narrower cells, VASP's r²SCAN+rVV10 gave the saddles' heights over their two ends within 0.008 eV of this program's on average (1.0% of their mean size), and 0.04 eV at worst."], "search": "The learned potential PET-MAD relaxed 68 starts, and then 32 changes to the lowest. Some were set aside, as a spectator rose out of contact with the slab (1 start). Another learned potential relaxed the lowest again. DFT relaxed 5 of the proposed structures.", "reaction": "CH3(g) → CH3*", "its_energy_eV": {"covered": {"rev-vdW-DF2": -2.37, "r²SCAN+rVV10": -2.35, "optB88-vdW": -2.33, "RPBE": -1.63, "range": "0.74 eV, 34% of their mean size (0.04 eV without RPBE)", "signs": "agree"}, "clean": {"rev-vdW-DF2": -2.3, "r²SCAN+rVV10": -2.27, "optB88-vdW": -2.23, "RPBE": -1.78}}, "rise_from_the_clean_face_eV": {"rev-vdW-DF2": -0.07, "r²SCAN+rVV10": -0.08, "optB88-vdW": -0.09, "RPBE": 0.15, "range": "0.24 eV, of values near zero (0.02 eV without RPBE)", "signs": "differ, but only by RPBE's"}, "in_rev-vdW-DF2": {"bonded": "C to 1 Co and 1 Si; H to 1 Co", "bonded_on_the_clean_face": "C to 1 Co and 1 Si; H to 1 Co", "bonds_to_the_slab_Å": {"C1–Si(s)": [1.92], "C1–Co(s)": [2.31], "H2–Co(s)": [1.79]}, "own_bonds_Å": {"C1–H2": 1.16, "C1–H3": 1.09, "C1–H4": 1.09}, "bader_charge_e": -0.59, "bader_charges_e": {"C1": -0.73, "H2": -0.01, "H3": 0.07, "H4": 0.07}, "work_function_eV": {"the_layer_alone": 5.52, "with_it": 5.42}, "wavenumbers_cm-1": "193 253 315 513 712 809 1271 1313 1453 2382 3024 3095", "to_the_nearest_spectators_Å": ["H4–F(l) 2.19", "H3–F(l) 2.25", "H3–F(l) 2.63"], "structure_Å": "C1 0.00 0.00 1.68; H2 -0.54 1.02 1.63; H3 -0.72 -0.63 2.21; H4 0.86 0.21 2.32; Si(s) 0.59 -0.79 0.04; Co(s) -0.50 1.35 -0.13; F(l) 2.98 -0.22 2.68; F(l) -2.88 -0.62 2.86; F(l) -0.21 -3.18 2.59"}, "run_times": ["a search for a fragment's layers with the learned potential PET-MAD (132 atoms): 3,594 s on 16 vCPUs (AMD EPYC).", "anneals by molecular dynamics, and relaxations with a learned potential, and not DFT (116 atoms): 90 s on one shared H100.", "relaxations with a learned potential, and not DFT, 2 runs (116 to 120 atoms): 2 s each on one shared H100.", "rev-vdW-DF2 relaxation of a slab in our DFT code, 9 runs (116 to 120 atoms): 76 to 266 s each on 16 vCPUs (AMD EPYC, Intel Xeon).", "rev-vdW-DF2 single point on a slab in our DFT code, with a search for lower electronic states, 3 runs (116 to 120 atoms): 25 to 815 s each on 16 vCPUs (AMD EPYC).", "a search for a fragment's poses with the learned potential PET-MAD (100 atoms): 134 s on 16 vCPUs (AMD EPYC).", "a search for a fragment's poses among spectators with the learned potential PET-MAD (120 atoms): 804 s on 16 vCPUs (Intel Xeon).", "r²SCAN+rVV10 single point on a slab in our DFT code, with a search for lower electronic states, 2 runs (116 to 120 atoms): 301 to 342 s each on 16 vCPUs (AMD EPYC, Intel Xeon).", "optB88-vdW single point on a slab in our DFT code, with a search for lower electronic states, 2 runs (116 to 120 atoms): 99 to 237 s each on 16 vCPUs (AMD EPYC, Intel Xeon).", "RPBE single point on a slab in our DFT code, with a search for lower electronic states, 2 runs (116 to 120 atoms): 47 to 115 s each on 16 vCPUs (AMD EPYC, Intel Xeon).", "rev-vdW-DF2 force constants of an adsorbate by finite differences in our DFT code (120 atoms): 684 s on 16 vCPUs (Intel Xeon)."]}